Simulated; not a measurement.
{"formula": "La6ZrO12", "space_group": "R-3", "property": "magnetic moments under pressure", "method": {"name": "r²SCAN, from cells of slightly less and more volume with the shape and atoms relaxed, at 0 K", "program": "dft", "known_error": "In our tests of r²SCAN on three strongly magnetic metals, the net moment's fall with pressure was within 12% of the measured one in two of them, but three times too small in YFe₂, and in 29 crystals whose d ln m/d ln V was 1 or more, another meta-GGA found no magnetic order in half, and typically differed by a factor of two in the rest."}, "notes": ["The remaining notes are on the crystal's structure and ground state.", "Without a U, r²SCAN can turn an insulating oxide or halide with moments into a metal.", "r²SCAN can give a metal moments that are too large, or that the real one lacks, and can choose the wrong order."], "caution": "Some of these results are doubtful; see the notes after them.", "structure": {"cell": {"a": 10.429, "c": 9.902}, "sites": [["La", "18f", 0.0572, 0.2635, 0.6571], ["Zr", "3a", 0, 0, 0], ["O", "18f", 0.0432, 0.2278, 0.4023], ["O", "18f", 0.0408, 0.1953, 0.8943]], "relaxed_in": "r²SCAN", "starting_structure": "a calculated one from the Alexandria database"}, "values": {"log_moment_slope_with_log_volume": 0.22, "hydrostatic_bulk_modulus_GPa": 132}, "ground_state": {"method": "r²SCAN", "program": "dft", "energy_above_hull_meV_per_atom": 92, "magnetic_order": "ferromagnetic"}, "notes_on_the_results": {"notes": ["With 2% less and more volume (steps of 0.02 in ln V), and the shape and atoms relaxed, in the same magnetic order, the pressure changes by +2.76 and −2.53 GPa, which is a bulk modulus of 132 GPa. Each 1% of volume changes a by 0.33% and c by 0.34%.", "The integral of the spin density's size, which is 0.12 μB per atom, changes by −0.44% when squeezed and by +0.44% when stretched, so d ln m/d ln V is 0.22. The net moment doesn't change.", "Its elastic constants didn't settle whether the structure is mechanically stable, and these results are for it with its symmetry kept.", "The remaining notes are on the crystal's structure and ground state.", "The ground state's Fermi level lies about 0.2 eV below a gap of about 4.4 eV, with 2 holes between them for every 19 atoms."]}, "run_times": {"this_property": ["r²SCAN relaxation in a fixed cell, 5 runs (19 atoms, 7×7×7 k-mesh, spin-polarised): from 31 s (1 step) to 60 s (4 steps) on 16 vCPUs (AMD EPYC), summing to 3.6 min."]}}